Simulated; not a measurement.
{"step": "SiH3F* → SiH2F* + H*", "face": "NiSi(010)", "about": "Part of a network of reactions for the thermal atomic layer deposition of NiSi on itself. The slab was cut from the crystal at rev-vdW-DF2's lattice (a = 5.156, b = 3.364, c = 5.600 Å), and is 6.7 Å thick, with its lowest 40% of atoms held and Ni and Si outermost. In rev-vdW-DF2 its surface energy is 16% above that of the lowest face that was tried, (111), at chemical potentials midway between those of the film's equilibria with its two neighbouring solids. In rev-vdW-DF2's tests of this slab with Cl, CO and an adatom, a finer k-mesh than the energies' moved an energy of adsorption by up to 0.01 eV (0.9%), a wider cell (where the site was the same) by 0.05 eV (3.9%), and more held layers by 0.03 eV (2.3%), where the percentages are of those energies' mean size. Large adsorbates in the wide cell also shift the top atoms sideways, by up to 0.5 Å, which those tests don't cover. ", "method": "Plane-wave PAW DFT in our DFT code. rev-vdW-DF2 made the structures and vibrations, from starts that learned potentials proposed, and r²SCAN+rVV10, optB88-vdW and RPBE are single points on those structures. optB88-vdW is close kin to rev-vdW-DF2, so their agreement shows little, and RPBE has no dispersion, so it binds large fragments too weakly. A star marks what is adsorbed. Each fragment is alone in its cell on a clean face, where a film that grows is crowded and rough. Energies are electronic, with no zero-point energy unless they say so. The slab is Ni40Si40, with its lowest 32 atoms held, in a cell of 1.16 nm² by 22.5 Å, with a dipole correction. Its k-mesh is 2×2 shifted for structures and 3×3 shifted for energies, which are extrapolated from a Gaussian smearing of 0.2 eV. Each energy had a search for lower electronic states. rev-vdW-DF2's also tested for a magnet, and the other methods have spin only where it found one. Wavenumbers are with the slab held still, so by the reduced mass the stretch of a bond to one of its atoms is too low, by up to about half where that atom is much the lighter. Reactants and products are each at their lowest found, and apart, from runs that aren't among those timed here. For a metal complex that any cycle doses, a whole silane, H2, O2, O3 and N2O, that is only among the forms in which it lands from the gas. Free molecules and solids were relaxed in rev-vdW-DF2 too, in cells and meshes of their own, and each method has one cutoff for them and the slab. Atoms count as bonded within 1.22 times the sum of their covalent radii plus 0.1 Å, and hollows of different stacking aren't told apart.", "search": "The learned potential PET-MAD began 18 scans and 40 guesses with the bonds half made, and refined the lowest, which it also tried at 24 other places. Another learned potential climbed from 32 copies of the lowest tops. DFT tried 2 of the lowest paths, and a lower one may exist. Moves between sites and conformers are taken to be faster than the step. One calculator jumped between all these structures, which is the likely cause of any warning on its trajectory's energy.", "known_errors": ["Against 15 barriers of small molecules on Ru, Rh, Ir and NiAl, derived from measurements (three are those of functionals that match molecular beams, one of them RPBE), the mean absolute error was 0.41 eV (46% of the mean size) in rev-vdW-DF2, 0.50 (55%) in r²SCAN+rVV10, 0.35 (39%) in optB88-vdW and 0.16 (18%) in RPBE. On average rev-vdW-DF2 put the 7 from the gas 0.56 eV (77%) too low, the 5 splittings on the surface 0.29 eV (31%) too low and the 3 recombinations 0.28 eV (22%) too high. In rev-vdW-DF2, 29 differences between them of over 0.2 eV (0.87 on average) were 58% off, and 86% had the right sign. So rev-vdW-DF2 missed our pass mark (0.2 eV and 25%, with differences under 50% off and 85% right in sign). RPBE met it. Trends between faces are barely tested. No measured case had a halogen, a precursor or a large ligand, or was on Mo or a silicide.", "A random 162 steps were searched again on PET-MAD alone, about three times as hard and from another seed. In rev-vdW-DF2 its top was over 0.1 eV lower (about 14% of a typical barrier) in 24, and that much higher in 11. Only 10 of the lower ones were converged saddles that lead to the products, and those were at most 0.5 eV lower.", "As a test of the program alone, VASP made r²SCAN+rVV10 single points on the same structures for 1099 steps of smaller fragments without spin. Its barriers differed from our DFT code's by a mean 0.004 eV (0.6% of their mean size), and by at most 0.03."], "outcome": "The top is a saddle that was converged on DFT's forces, with a negative curvature along its mode. DFT relaxations from its two sides gave the structures before and after it. Those could stop at 0.05 eV/Å, so either may be a shelf and no true minimum.", "top_above_the_reactants_eV": {"rev-vdW-DF2": 0.14, "r²SCAN+rVV10": 0.19, "optB88-vdW": 0.14, "RPBE": 0.17, "range": "0.05 eV, 31% of their mean size (0.05 eV without RPBE)"}, "top_above_the_free_molecule_eV": {"rev-vdW-DF2": -0.76, "r²SCAN+rVV10": -0.92, "optB88-vdW": -0.64, "RPBE": -0.13, "range": "0.79 eV, 129% of their mean size (0.28 eV without RPBE)", "signs": "agree"}, "reaction_energy_eV": {"rev-vdW-DF2": -0.61, "r²SCAN+rVV10": -0.84, "optB88-vdW": -0.53, "RPBE": -0.55, "range": "0.31 eV, 49% of their mean size (0.31 eV without RPBE)", "signs": "agree"}, "rates": {"about": "By transition-state theory, at kT/h over the highest in free energy of the top and the two sides, with no tunnelling, diffusion or count of equivalent paths. Where two fragments meet, a constant is per site, and is to be multiplied by both coverages. The adsorbate's atoms vibrate harmonically on a rigid slab, with imaginary modes and those under 50 cm⁻¹ raised to that, which understates the entropy of what is loosely bound.", "°C": [200, 300, 400], "forward": {"rev-vdW-DF2_zero_point_change_to_the_top_eV": -0.06, "rev-vdW-DF2_prefactor_over_the_top_at_300_°C_per_s": "9.8e+12", "log10_rate_constant_per_s": {"rev-vdW-DF2": [12.1, 12.3, 12.4], "r²SCAN+rVV10": [11.5, 11.8, 12.1], "optB88-vdW": [12.0, 12.2, 12.4], "RPBE": [11.7, 12.0, 12.2], "range": [0.6, 0.5, 0.3], "range_without_RPBE": [0.6, 0.5, 0.3]}}, "backward": {"rev-vdW-DF2_zero_point_change_to_the_top_eV": 0.02, "rev-vdW-DF2_prefactor_over_the_top_at_300_°C_per_s": "1.9e+13", "log10_rate_constant_per_s": {"rev-vdW-DF2": [5.1, 6.5, 7.6], "r²SCAN+rVV10": [2.1, 4.1, 5.5], "optB88-vdW": [5.9, 7.2, 8.1], "RPBE": [5.4, 6.8, 7.8], "range": [3.8, 3.1, 2.6], "range_without_RPBE": [3.8, 3.1, 2.6]}}, "from_the_gas": {"about": "Of an ideal gas that is trapped at every collision, and then either leaves or takes this step, on 15 sites a nm².", "collisions_per_site_and_s_at_10_Pa": [11000.0, 10000.0, 9600.0], "log10_chance_per_collision": {"rev-vdW-DF2": [0.0, 0.0, 0.0], "r²SCAN+rVV10": [0.0, 0.0, 0.0], "optB88-vdW": [0.0, 0.0, 0.0], "RPBE": [-2.0, -2.2, -2.3], "range": [2.0, 2.2, 2.3], "range_without_RPBE": [0.0, 0.0, 0.0]}}}, "in_rev-vdW-DF2": {"apart": {"SiH3F*": "Si to 2 Ni; H to 1 Ni (×2)", "SiH2F*": "Si to 1 Ni and 2 Si; H to 1 Si; H to 2 Ni", "H*": "H to 1 Si"}, "along_the_path": {"before": {"eV_against_the_top_on_the_structures_mesh": -0.14, "parting_Si2–H5_Å": 1.7, "bonded": "Si to 2 Ni; H to 1 Ni (×2)"}, "top": {"eV_against_the_top_on_the_structures_mesh": 0.0, "parting_Si2–H5_Å": 2.24, "bonded": "Si to 2 Ni; H to 1 Ni (×2)"}, "after": {"eV_against_the_top_on_the_structures_mesh": -0.09, "parting_Si2–H5_Å": 2.77, "bonded": "Si to 2 Ni; H to 1 Ni; H to 2 Ni"}}, "at_the_top": {"bonds_to_the_slab_Å": {"Si2–Ni(s)": [2.23, 2.38], "H4–Ni(s)": [1.65], "H5–Ni(s)": [1.54]}, "own_bonds_Å": {"F1–Si2": 1.62, "Si2–H3": 1.49, "Si2–H4": 1.64}, "bader_charge_e": -0.05, "bader_charges_e": {"F1": -0.87, "Si2": 2.19, "H3": -0.64, "H4": -0.54, "H5": -0.19}, "work_function_eV": {"clean": 5.01, "with_it": 5.08}, "d_band_centre_of_the_bonded_atoms_when_clean_eV": -1.77, "largest_move_of_a_slab_atom_Å": 0.25, "wavenumbers_cm-1": "452i 58 103 175 223 325 469 507 696 791 804 1307 1462 1688 2173", "structure_Å": "F1 0.00 0.00 2.75; Si2 1.34 -0.55 2.01; H3 2.36 -0.68 3.09; H4 0.92 -2.11 1.77; H5 2.04 1.45 1.28; Ni(s) 1.23 -2.02 0.16; Ni(s) 1.79 0.50 0.10"}}, "run_times": ["a search for a fragment's poses with the learned potential PET-MAD (85 atoms): 480 s on 16 vCPUs (Intel Xeon).", "a search for a step's saddles with the learned potential PET-MAD (85 atoms): 968 s on 16 vCPUs (Intel Xeon).", "rev-vdW-DF2 search for a saddle and its ends in our DFT code, with the learned potential PET-MAD choosing the steps (85 atoms): 1,041 s on 16 vCPUs (Intel Xeon).", "rev-vdW-DF2 relaxation of a slab in our DFT code (80 atoms): 40 s on 16 vCPUs (Intel Xeon).", "rev-vdW-DF2 single point on a slab in our DFT code, with a search for lower electronic states, 3 runs (80 to 85 atoms): 25 to 411 s each on 16 vCPUs (AMD EPYC, Intel Xeon).", "r²SCAN+rVV10 single point on a slab in our DFT code, with a search for lower electronic states, 2 runs (80 to 85 atoms): 243 to 246 s each on 16 vCPUs (Intel Xeon).", "optB88-vdW single point on a slab in our DFT code, with a search for lower electronic states, 2 runs (80 to 85 atoms): 48 s each on 16 vCPUs (AMD EPYC, Intel Xeon).", "RPBE single point on a slab in our DFT code, with a search for lower electronic states, 2 runs (80 to 85 atoms): 28 to 55 s each on 16 vCPUs (AMD EPYC, Intel Xeon).", "searches for saddles and their ends with a learned potential, and not DFT (85 atoms): 14 s on one shared H100.", "rev-vdW-DF2 force constants of an adsorbate by finite differences in our DFT code (85 atoms): 682 s on 16 vCPUs (Intel Xeon)."]}